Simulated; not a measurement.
{"formula": "AlRhO3", "space_group": "P6_3/mmc", "property": "relaxed structure and formation energy", "method": {"name": "r²SCAN", "program": "dft", "known_error": "On oxides and halides in our tests, it missed measured formation enthalpies by 0.07 eV per atom and volumes by 1% on average. Its competing phases and elements may have used any of our builds. Put on one zero, their energies agreed within 0.13 meV per atom in nine of ten, but about one magnetic run in fifty ended in another state."}, "notes": ["A learned potential took the relaxation's first steps, and DFT finished it. No distortion of lower symmetry was looked for, except any that an order of spins or orbitals brings, so the crystal may be unstable against one.", "The hull is built from a list of measured and predicted phases of these elements, in the same method. Most of those were relaxed by a learned potential and then loosely by DFT, which in a few left the potential's cell as it was.", "In our tests the cohesive energies of 22 transition metals missed by 0.4 eV per atom on average, and a compound carries its elements' errors in proportion.", "A label such as O1 counts that element's sites, in the structure's order.", "The formation energy is relative to fcc Al, fcc Rh and O₂ molecules.", "The relaxed crystal is itself among the listed phases, one from the Materials Project.", "In our tests on compounds of Rh, Ir, Pd, Pt or Au with oxygen or a halogen, the gap in r²SCAN was typically 30 to 50% narrower than HSE06's, which may itself be too wide."], "values": {"formation_energy_eV_per_atom": -2.08, "energy_above_hull_meV_per_atom": 39, "cohesive_energy_eV_per_atom": 5.59, "band_gap_eV": 2.23, "gap_is_direct": false, "least_direct_gap_eV": 2.27, "density_g_per_cm3": 5.98, "volume_Å3_per_atom": 9.88, "magnetic_order": "none", "dimensions_of_bonding": 3, "is_polar": false, "nearest_neighbours_Å": {"Al–O": 1.8, "Rh–O": 2.06}, "neighbours": {"Al": "5 O (3 at 1.80 and 2 at 1.93 Å) [AlO₅ trigonal bipyramid]", "Rh": "6 O at 2.06 Å [RhO₆ octahedron, angles 82 to 98°]", "O1": "3 Al at 1.80 Å", "O2": "1 Al at 1.93 Å and 3 Rh at 2.06 Å"}, "shortest_distances_of_other_pairs_Å": {"Al–Al": 3.12, "Rh–Rh": 3.12, "Al–Rh": 3.45}, "lowest_mixture_of_other_formulas": [{"formula": "Al2O3", "space_group": "R-3c", "share_of_atoms": 0.5, "formation_energy_eV_per_atom": -3.308, "structure_is_from": "the Materials Project"}, {"formula": "Rh2O3", "space_group": "Pbcn", "share_of_atoms": 0.5, "formation_energy_eV_per_atom": -0.894, "structure_is_from": "the Materials Project"}], "energy_above_that_mixture_meV_per_atom": 21}, "structure": {"cell": {"a": 3.116, "c": 11.757}, "sites": [["Al", "2c", "1/3", "2/3", 0.25], ["Rh", "2a", 0, 0, 0], ["O", "2b", 0, 0, 0.25], ["O", "4f", "1/3", "2/3", 0.0861]], "relaxed_in": "r²SCAN", "before_relaxation": {"source": "a calculated one from the Materials Project", "space_group": "P6_3/mmc", "cell": {"a": 3.117, "c": 11.753}, "sites": [["Al", "2c", "1/3", "2/3", 0.25], ["Rh", "2a", 0, 0, 0], ["O", "2b", 0, 0, 0.25], ["O", "4f", "1/3", "2/3", 0.0863]]}}, "notes_on_the_results": {"notes": ["Through its 5 O, Al shares corners with 6 Al (Al–O–Al 120°) and 6 Rh. Through its 6 O, Rh shares edges with 6 Rh, and corners with 6 Al.", "The crystal lies 39 meV per atom above another structure of this formula, one from our own calculations in space group P6_3/mmc too but with its atoms arranged differently. That structure has a formation energy of −2.119 eV per atom and 9.8 Å³ per atom, and is listed with 10 atoms in its primitive cell. On its own mesh of k-points, that structure's gap is 2.2 eV in r²SCAN.", "No moments survive from a start with parallel spins.", "The band gap is indirect, from a point near k = (0.1, 0, 0) to a point near k = (0.28, 0, 0). The least direct gap lies at a point near k = (0.26, 0, 0). Here k is in the reciprocal axes of the conventional cell."]}, "run_times": {"relaxation_and_ground_state": ["r²SCAN single point, 2 runs (10 atoms): 4 s (576 k-points) and 6 s (128 k-points, spin-polarised) on 4 vCPUs.", "r²SCAN relaxation (10 atoms, 128 k-points, 8 steps): 5 s on 4 vCPUs (Intel Xeon 6975P-C).", "r²SCAN single point with band energies, 3 runs (10 atoms, 128 k-points): from 5 s (bands at 80 k-points) to 6 s (bands at 39 k-points) on 4 vCPUs (Intel Xeon 6975P-C), summing to 16 s.", "Together these used 2.1 vCPU-minutes."]}}